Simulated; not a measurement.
{"formula": "ZnP2", "space_group": "P4_32_12", "property": "Seebeck coefficient against doping and temperature", "of": {"carriers": "holes"}, "method": {"name": "Boltzmann equation at a constant relaxation time, on HSE06's bands with spin–orbit coupling, as our own script fitted them to its levels and r²SCAN's", "program": "The DFT code and BoltzTraP2 26.3.1", "known_error": "In our only tests with gaps over 1 eV in r²SCAN, on three oxides and TiCoSb, whose gaps reach 2.2 eV, it fell short of all 14 measured coefficients, typically by a third. Our checks add no k-points between the lines that a note describes, so a value can occasionally be off by several times what they show, above all where many bands cross near an edge, as in a supercell."}, "notes": ["Each mass is that of one parabolic band with as many holes and the same conductivity or Seebeck coefficient.", "The values without an axis are for grains of all orientations side by side.", "While one sign of carrier conducts, the coefficient depends on how the relaxation time changes with energy, and not on its length. The second set of values has scattering in proportion to the density of states, which in doped crystals missed measurements by more, nearly always falling short, and sometimes had the wrong sign.", "The highest power factor is sought among the dopings of 10¹⁷ to 10²¹ per cm³ that give the coefficient the carriers' own sign, and leave the Fermi level within 0.5 eV of the gap.", "Doping only moves the Fermi level in the static crystal's bands, which is crude at 10²¹ per cm³. Phonon drag and polarons are left out, and whether the crystal can be so doped or so heated isn't calculated.", "The remaining notes are on the crystal's structure and ground state.", "The gap in r²SCAN is typically 20 to 30% too narrow, by our tests."], "values": {"net_doping_per_cm3": [1e+18, 1e+19, 1e+20, 1e+21], "seebeck_coefficient_microvolt_per_K": {"300 K": [565, 368, 186, 66], "600 K": [672, 474, 281, 114], "900 K": [728, 530, 333, 149]}, "seebeck_coefficient_with_scattering_by_density_of_states_microvolt_per_K": {"300 K": [489, 294, 119, null], "600 K": [593, 396, 204, 45], "900 K": [655, 457, 261, 84]}, "seebeck_coefficient_by_axis_microvolt_per_K": {"a": {"300 K": [559, 363, 182, 68], "600 K": [671, 473, 280, 115], "900 K": [729, 530, 334, 151]}, "c": {"300 K": [570, 373, 190, null], "600 K": [674, 476, 282, 113], "900 K": [728, 529, 333, 147]}}, "conductivity_over_relaxation_time_1e18_per_ohm_m_s": {"300 K": [0.046, 0.46, 4.3, 30], "600 K": [0.034, 0.34, 3.3, 25], "900 K": [0.025, 0.25, 2.4, 20]}, "conductivity_over_relaxation_time_by_axis_1e18_per_ohm_m_s": {"a": {"300 K": [0.034, 0.34, 3.1, 21], "600 K": [0.024, 0.24, 2.3, 18], "900 K": [0.018, 0.18, 1.8, 14]}, "c": {"300 K": [0.071, 0.7, 6.7, null], "600 K": [0.053, 0.53, 5.1, 39], "900 K": [0.039, 0.39, 3.8, 31]}}, "fermi_level_below_the_valence_band_top_eV": {"300 K": [-0.1, -0.04, 0.03, 0.16], "600 K": [-0.27, -0.16, -0.03, 0.13], "900 K": [-0.48, -0.3, -0.12, 0.09]}, "conductivity_mass_in_electron_masses": {"300 K": [0.61, 0.61, 0.66, 0.94], "600 K": [0.83, 0.83, 0.87, 1.1], "900 K": [1.1, 1.1, 1.2, 1.4]}, "seebeck_mass_in_electron_masses": {"300 K": [1.7, 1.7, 1.8, 2.3], "600 K": [2.0, 2.0, 2.0, 2.1], "900 K": [2.1, 2.1, 2.1, 2.0]}, "highest_power_factor_over_relaxation_time_1e10_W_per_m_K2_s": {"300 K": null, "600 K": 36, "900 K": 46}, "doping_at_that_power_factor_per_cm3": {"300 K": null, "600 K": 5e+20, "900 K": 7e+20}, "seebeck_coefficient_at_that_power_factor_microvolt_per_K": {"300 K": null, "600 K": 162, "900 K": 178}, "gap_of_these_bands_eV": 2.14}, "structure": {"cell": {"a": 5.059, "c": 18.432}, "sites": [["Zn", "8b", 0.1374, 0.3457, 0.1991], ["P", "8b", 0.0087, 0.0178, 0.374], ["P", "8b", 0.1808, 0.6967, 0.441]], "relaxed_in": "r²SCAN", "starting_structure": "a measured one from the Crystallography Open Database"}, "ground_state": {"method": "r²SCAN", "program": "dft", "energy_above_hull_meV_per_atom": 0, "magnetic_order": "none"}, "notes_on_the_results": {"notes": ["The bands are r²SCAN's, corrected by a fit to HSE06's own levels at 36 k-points. Near the edges the fit misses a point that is left out of it by about 3 meV, on average.", "The bands have a gap of 2.14 eV, against a gap of 1.63 eV in r²SCAN with spin–orbit coupling.", "The sums count the calculated bands' states within 1.2 eV of the band edges, with BoltzTraP2's limit on the Fermi function's argument (fd._FD_XMAX) set to 60. For the second set, our script finds the mean squared velocity at each energy in bins of 0.005 meV, on up to eight randomly shifted k-meshes.", "BoltzTraP2 interpolated the bands from 873 k-points that symmetry leaves distinct, and misses further points near the edges by about 1 meV. The crystal's lattice planes lie up to 18.4 Å apart, so each k-point near a band edge was put on a line of 16 across the zone, at right angles to those planes. As a check, the sums were repeated with lines of half as many, and with a Fourier series that is smoother from one line to the next, each time with other random shifts. That changes the given tables of Seebeck coefficients and conductivities by 5% or less, with a coefficient's size taken as at least 86 μV/K and at most 500. Any that it changes by over 5%, or doesn't give, is null, as is an axis's coefficient wherever its conductivity is. So is any mass or power factor that rests on one, or itself changes by over 10%, or whose best doping isn't settled."]}, "run_times": {"this_property": ["r²SCAN+SOC single point with band energies, 15 runs (24 atoms, 32 k-points): from 22 s (bands at 10 k-points) to 4.0 min (bands at 82 k-points) on 16 vCPUs, summing to 34 min.", "Gaussian-process model of a hybrid's correction to the bands, 3 runs: 1 to 2 s each on 4 vCPUs (Intel Xeon), summing to 5 s.", "HSE06+SOC single point with band energies, 5 runs (24 atoms, 16 k-points, bands at 6 k-points, light settings): 2.5 to 4.5 min each on 32 vCPUs (AMD EPYC), summing to 19 min.", "BoltzTraP2, band interpolation and Boltzmann transport, 3 runs (24 atoms, 42 bands): from 28 s (485 irreducible k-points) to 60 s (873 irreducible k-points) on 4 vCPUs (AMD EPYC), summing to 2.4 min.", "Together these used 19 vCPU-hours."]}}